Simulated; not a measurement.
{"property": "formation energy and charge levels of a defect in a 2D semiconductor or insulator", "host": "monolayer MoS₂ (2H) under 2% biaxial compression", "formula": "MoS2", "defect": "an adatom of Sb", "symbol": "Sb_ad", "series": ["Adatoms on monolayer MoS₂ under 2% biaxial compression, with what is put in changing", "Sb_ad in monolayer MoS₂, with the biaxial strain changing"], "method": "Plane-wave PAW DFT in our DFT code, on a free-standing monolayer that repeats only in its plane, with no symmetry and no vibrations. r²SCAN+rVV10 made 94 rough relaxations in a cell of 48 sites at one k-point, from different sites, remade bonds, random moves and net spins, and from the lowest neutral shapes among 120 relaxations in a learned potential. The search had no starts from the learned potential PET-MAD. In 3,051 other cases its starts gave a neutral form over 0.1 eV (4% of a typical gap) below the other first starts' in 1.0%, and such a form of another defect in 2.4%. That test covered only neutral states. r²SCAN+rVV10 relaxed the lowest few at each charge in the main cell of 108 sites at Γ, and HSE06, which has no dispersion here, relaxed the lowest few of those, and each charge's shape at the next. r²SCAN+rVV10 also tried HSE06's lowest. rev-vdW-DF2 relaxed only r²SCAN+rVV10's lowest, or failing that HSE06's. Each of these three functionals has its own lattice, which is strained and held. Forces were brought under 0.025 eV/Å. The charges from −2 to +2 were tried. The screened hybrid is a single point on HSE06's structure. It is r²SCAN with a share of exact exchange that follows the sheet's calculated screening, from 6% at short range to 100% at long range. Spin–orbit coupling is only in the values that name it, which are single points with any moment along the normal. Each listed charge's lowest state in the main cell was tested by our DFT code's search for lower electronic states. A charged cell is corrected to a lone defect by our own form of the dielectric-slab correction (after Komsa and others, Phys. Rev. X 4, 031044), with r²SCAN+rVV10's static polarisabilities and the far atoms' potentials.", "lab_check_and_known_error": "This kind missed its lab check for levels, sites and ionisation energies, and passed it for the type of doping. The levels were measured by tunnelling in Mo and W dichalcogenides on substrates, while these sheets are free, and are themselves uncertain by 0.1 to 0.35 eV. With spin–orbit shifts added, HSE06's one-electron levels missed 21 measured depths by 0.30 eV on average (14% of the gap, against a mark of 10%), mostly by being shallower, and ordered 87% of clearly different pairs rightly. Its charge transition levels missed 12 by 0.29 eV (15%), the screened hybrid's by 0.27 (14%), and both ordered only 55% rightly. HSE06 had the measured type of doping in 24 of 26 cases, and the site, shape or spin in 10 of 14, some of them measured on thicker crystals, and two hosts' ionisation energies missed by 3% on average. Before doubtful measurements were set aside those were 25 of 29, 10 of 15 and, for three hosts, 6%. No formation energy was checked against a measurement. In r²SCAN+rVV10, and mostly in Mo and W dichalcogenides, a cell about twice as large moved formation energies and levels by 0.02 eV on average (under 1% of the mean energy or gap), though a shallow carrier's can move by 0.2. In that functional VASP repeated 49 formation energies to 0.02 eV on average (0.7% of their mean size), and 99 levels to under 0.01 eV (0.3% of the gap). In 59 cases from across this kind, a search with three times the starts found an HSE06 state that was over 0.1 eV lower (4% of a typical gap) at 10 of 195 charges, by up to 0.85 eV, though at none in a Mo or W dichalcogenide.", "definitions": "A defect counts as named while its guests stay near their sites and no other atom leaves its own by most of a bond. Other defects of the same atoms, such as swaps, weren't searched in full. Charge transition levels are thermodynamic, between the lowest shapes and spins found at each charge, and include the weakly screened energy of charging a sheet in vacuum. Of the band gaps, only the screened hybrid's and G₀W₀'s have that energy too, so a level just beyond another method's edge (a negative depth) can be inside a free sheet's gap. The screened hybrid's depths can be a few tenths of an eV too large, as its gap is mostly wider than G₀W₀'s and lacks spin–orbit coupling. A substrate or a dielectric would narrow the gap, and make donors and acceptors shallower. A carrier spreads over the cell if its mean weight on the outer half of the atoms is over 60% of that on all. A charge that is only such a carrier isn't counted, and a method that doesn't hold a charge has no value for its levels. A defect that is positive at mid-gap acts as a donor, and one that is negative as an acceptor, while a neutral one may still be a deep trap. There two charges are given where a level lies within 0.1 eV, and a neutral defect's spread carrier counts as given up. The screening length is 2π times the in-plane polarisability. One-electron levels are Kohn–Sham eigenvalues above that method's valence band, aligned by the far atoms with no charge correction. They're among the ten bands on either side of the last filled one, less those that spread over the cell. Without spin or spin–orbit coupling each holds two electrons. HSE06's solid reservoirs have r²SCAN+rVV10's cells, which are scaled to its own minimum unless they hold layers, chains or molecules. In a limit that is rich in one of the host's elements, the monolayer sets the other's, and no further compound is considered. A method in which the monolayer is unstable against its elements has no such limits. Heights count from the bent sheet, and nearest atoms are in Å from the defect's middle, with z along the normal. Moments are Hirshfeld's. A small v is a vacancy.", "notes": ["Sb_ad(0) is counted, in r²SCAN+rVV10 and the runs that start from it, with a net spin of 1 μB and another shape. There: One Sb lies 2.39 Å beyond the sheet's outer plane of atoms, in line with a site of S along the normal, with 1 S at 2.39 Å.", "At the charge +2, HSE06 didn't hold a further hole at the defect.", "At the charge -2, r²SCAN+rVV10 didn't hold a further electron at the defect.", "In HSE06 the charge -1 is stable over less than 0.15 eV, which is within the method's error."], "host_values": {"lattice_constants_Å": {"HSE06": [3.087], "r²SCAN+rVV10": [3.109], "rev-vdW-DF2": [3.107]}, "bonds_in_HSE06_Å": {"Mo–S": [2.37]}, "band_gap_eV": {"HSE06": 2.5, "screened hybrid": 3.01, "r²SCAN+rVV10": 2.03, "rev-vdW-DF2": 1.81, "r²SCAN+rVV10 with spin–orbit coupling": 1.92}, "valence_band_from_the_vacuum_eV": {"HSE06": -6.28, "screened hybrid": -6.58, "r²SCAN+rVV10": -6.1, "rev-vdW-DF2": -6.07, "r²SCAN+rVV10 with spin–orbit coupling": -6.03}, "static_screening_length_in_r²SCAN+rVV10_Å": 41.1, "formation_energy_eV_per_formula_unit": {"HSE06": -2.88, "r²SCAN+rVV10": -2.73, "rev-vdW-DF2": -2.64}}, "formation_energy_when_neutral_eV": {"caution": "Some of these results are doubtful; see the notes after them.", "from solid Sb (R-3m)": {"HSE06": 2.46, "r²SCAN+rVV10": 2.52, "rev-vdW-DF2": 2.43}, "notes_on_the_results": {"caution": ["At the charge 0, r²SCAN+rVV10 has another shape or spin than HSE06, and rev-vdW-DF2 starts from that."]}}, "energy_released_as_the_free_neutral_atom_joins_the_sheet_eV": {"HSE06": 0.03, "r²SCAN+rVV10": 0.27, "rev-vdW-DF2": 0.49}, "charge_with_the_Fermi_level_at_mid_gap": {"HSE06": "0", "screened hybrid": "0", "r²SCAN+rVV10": "0", "rev-vdW-DF2": "0"}, "charges_stable_within_the_gap": {"HSE06": [1, 0, -1], "screened hybrid": [1, 0, -1]}, "charge_transition_levels": [{"transition": "(+1/0)", "caution": "Some of these results are doubtful; see the notes after them.", "from_the_vacuum_eV": {"HSE06": -5.53, "screened hybrid": -5.51, "r²SCAN+rVV10": -5.46, "rev-vdW-DF2": -5.65, "r²SCAN+rVV10 with spin–orbit coupling": -5.51}, "above_the_valence_band_eV": {"HSE06": 0.76, "screened hybrid": 1.07, "r²SCAN+rVV10": 0.65, "rev-vdW-DF2": 0.42, "r²SCAN+rVV10 with spin–orbit coupling": 0.52}, "below_the_conduction_band_eV": {"HSE06": 1.74, "screened hybrid": 1.94, "r²SCAN+rVV10": 1.38, "rev-vdW-DF2": 1.39, "r²SCAN+rVV10 with spin–orbit coupling": 1.41}, "notes_on_the_results": {"caution": ["At the charge 0, r²SCAN+rVV10 has another shape or spin than HSE06, and rev-vdW-DF2 starts from that."]}}, {"transition": "(0/-1)", "caution": "Some of these results are doubtful; see the notes after them.", "from_the_vacuum_eV": {"HSE06": -3.86, "screened hybrid": -4.02, "r²SCAN+rVV10": -4.19, "rev-vdW-DF2": -4.43, "r²SCAN+rVV10 with spin–orbit coupling": -4.18}, "above_the_valence_band_eV": {"HSE06": 2.42, "screened hybrid": 2.56, "r²SCAN+rVV10": 1.91, "rev-vdW-DF2": 1.63, "r²SCAN+rVV10 with spin–orbit coupling": 1.85}, "below_the_conduction_band_eV": {"HSE06": 0.08, "screened hybrid": 0.45, "r²SCAN+rVV10": 0.12, "rev-vdW-DF2": 0.18, "r²SCAN+rVV10 with spin–orbit coupling": 0.07}, "notes_on_the_results": {"caution": ["At the charge 0, r²SCAN+rVV10 has another shape or spin than HSE06, and rev-vdW-DF2 starts from that."]}}], "agreement_of_the_methods": "HSE06, r²SCAN+rVV10 and rev-vdW-DF2 agree on the sign of the formation energy from the elements, and span 0.09 eV, or 4% of the largest. HSE06, screened hybrid, r²SCAN+rVV10 and rev-vdW-DF2 agree on its charge at mid-gap. From the vacuum, the 4 functionals' (+1/0) levels span 0.19 eV, or 8% of HSE06's gap. From the vacuum, the 4 functionals' (0/-1) levels span 0.57 eV, or 23% of HSE06's gap.", "states": [{"charge": 1, "method": "HSE06", "net_spin_μB": 2, "structure": "One Sb lies 2.44 Å beyond the sheet's outer plane of atoms, in line with a site of S along the normal, with 1 S at 2.48 Å.", "largest_moments_μB": ["Sb 1.73"], "Bader_charges_e": ["Sb +0.67"], "one_electron_levels_in_the_gap_eV": {"HSE06": ["1.88: up, empty, 35% on S, 33% on Sb, 31% on Mo", "1.41 (×2): down, empty, 65% on Sb, 20% on S, 15% on Mo", "2.14: down, empty, 40% on S, 39% on Mo, 22% on Sb"], "r²SCAN+rVV10 with spin–orbit coupling": ["0.77: empty", "1.10: empty", "1.44: empty", "1.65: empty"]}, "charge_correction_eV": 0.99, "nearest_atoms": ["Sb 0.00 0.00 4.03", "S 0.00 0.00 1.55", "S -1.55 -2.69 1.59", "S -3.11 0.00 1.59", "S -1.55 2.69 1.59", "S 1.56 -2.69 1.59", "S 1.55 2.69 1.59", "S 3.11 0.00 1.59"]}, {"charge": 0, "method": "HSE06", "net_spin_μB": 3, "structure": "One Sb lies 3.54 Å beyond the sheet's outer plane of atoms, in a hollow, with 3 S at 3.95 and 3.97 (×2) Å. No covalent bond's length joins the Sb to the sheet.", "largest_moments_μB": ["Sb 2.84"], "Bader_charges_e": ["Sb +0.04"], "one_electron_levels_in_the_gap_eV": {"HSE06": ["0.14 (×2): up, filled, 95% on Sb", "0.32: up, filled, 79% on Sb, 13% on S, 8% on Mo"], "r²SCAN+rVV10 with spin–orbit coupling": ["0.20: filled", "0.82: filled", "1.03: filled", "1.50: empty"]}, "nearest_atoms": ["Sb 0.00 0.00 5.11", "S -1.53 0.88 1.57", "S 0.02 -1.79 1.57", "S 1.56 0.88 1.57", "S -3.07 -1.79 1.57", "S 0.02 3.56 1.57", "S 3.11 -1.79 1.57"], "next_states_found": [{"higher_by_eV": {"HSE06": 0.16}, "net_spin_μB": 1, "structure": "One Sb lies 2.40 Å beyond the sheet's outer plane of atoms, in line with a site of S along the normal, with 1 S at 2.41 Å."}]}, {"charge": -1, "method": "HSE06", "net_spin_μB": 0, "structure": "One Sb lies 2.35 Å beyond the sheet's outer plane of atoms, in line with a site of S along the normal, with 1 S at 2.32 Å.", "Bader_charges_e": ["Sb +0.06"], "one_electron_levels_in_the_gap_eV": {"HSE06": ["1.53 (×2): filled, 56% on Sb, 23% on S, 20% on Mo"], "r²SCAN+rVV10 with spin–orbit coupling": ["1.15 (×2): filled", "1.39 (×2): filled"]}, "charge_correction_eV": 0.89, "nearest_atoms": ["Sb 0.00 0.00 3.90", "S 0.00 0.00 1.58", "S -1.52 -2.66 1.56", "S -3.06 0.01 1.56", "S -1.54 2.65 1.56", "S 1.53 -2.66 1.56", "S 1.54 2.65 1.56", "S 3.07 0.01 1.56"], "next_states_found": [{"higher_by_eV": {"HSE06": 0.27}, "net_spin_μB": 2, "structure": "One Sb lies 2.68 Å beyond the sheet's outer plane of atoms, in a hollow, with 3 S at 3.18 Å."}, {"higher_by_eV": {"HSE06": 0.37}, "net_spin_μB": 2, "structure": "One Sb lies 2.52 Å beyond the sheet's outer plane of atoms, in line with a site of S along the normal, with 1 S at 2.47 Å."}]}], "lowest_neutral_shapes_of_the_search": [{"method": "r²SCAN+rVV10, roughly, in the small cell", "above_the_lowest_eV": 0.0, "net_spin_μB": 1, "structure": "One Sb lies 2.39 Å beyond the sheet's outer plane of atoms, in line with a site of S along the normal, with 1 S at 2.39 Å."}, {"method": "r²SCAN+rVV10, roughly, in the small cell", "above_the_lowest_eV": 0.01, "net_spin_μB": 3, "structure": "One Sb lies 2.99 Å beyond the sheet's outer plane of atoms, in a hollow, with 3 S at 3.47 and 3.50 (×2) Å. No covalent bond's length joins the Sb to the sheet."}, {"method": "r²SCAN+rVV10, roughly, in the small cell", "above_the_lowest_eV": 0.4, "net_spin_μB": 1, "structure": "One Sb lies 2.58 Å beyond the sheet's outer plane of atoms, in a hollow, with 3 S at 3.10 (×2) and 3.16 Å."}], "run_times": ["r²SCAN+rVV10 single point in our DFT code (48 atoms): 12 s on 4 vCPUs (AMD EPYC).", "r²SCAN+rVV10 rough relaxations of the search, up to eight in turn, in our DFT code, 18 runs (49 atoms): 60 to 6,336 s each on 4 vCPUs (AMD EPYC, AMD EPYC 9755).", "relaxations with a learned potential, and not DFT (49 atoms): 5 s on one shared H100.", "r²SCAN+rVV10 single point in our DFT code, 5 runs (108 to 109 atoms): 25 to 219 s each on 16 vCPUs (AMD EPYC, AMD EPYC 9755, Intel Xeon 6975P-C).", "r²SCAN+rVV10 relaxation in our DFT code, 11 runs (109 atoms): 76 to 252 s each on 16 vCPUs (AMD EPYC 9755).", "HSE06 single point in our DFT code (108 atoms): 11 s on one H200.", "HSE06 relaxation in our DFT code, 8 runs (109 atoms): 14 to 30 s each on one H100.", "HSE06 search for a lower electronic state in our DFT code, 3 runs (109 atoms): 25 to 44 s each on one H100.", "r²SCAN+rVV10 search for a lower electronic state in our DFT code, 4 runs (109 atoms): 202 to 443 s each on 16 vCPUs (AMD EPYC 9755, Intel Xeon 6975P-C).", "screened hybrid single point in our DFT code (108 atoms): 22 s on one H200.", "screened hybrid single point with a search for a lower electronic state in our DFT code, 3 runs (109 atoms): 33 to 62 s each on one H100.", "rev-vdW-DF2 single point in our DFT code (108 atoms): 20 s on 16 vCPUs (AMD EPYC).", "rev-vdW-DF2 relaxation with a search for a lower electronic state in our DFT code, 3 runs (109 atoms): 77 to 388 s each on 16 vCPUs (AMD EPYC 9755).", "r²SCAN+rVV10 spin–orbit single point in our DFT code (108 atoms): 13 s on one H200.", "r²SCAN+rVV10 spin–orbit single point with a search for a lower electronic state in our DFT code, 3 runs (109 atoms): 20 to 49 s each on one H100."]}